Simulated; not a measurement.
{"formula": "ScGa", "space_group": "Cmmm", "property": "magnetic ordering temperature, exchange couplings and magnons", "method": {"name": "r²SCAN linear response, with a classical Monte Carlo", "program": "The DFT code and UppASD 6.0.2"}, "notes": ["The spins are turned slightly, with all the electrons free to relax, and the energy is mapped on E = −Σ J e·e over pairs of unit vectors, so a positive J favours parallel spins.", "The Curie–Weiss temperature is much rougher than an ordering temperature, and can have the wrong sign where couplings compete.", "A coupling's neighbours are the number of such pairs that an atom of its first site has, on average."], "caution": "Some of these results are doubtful; see the notes after them.", "values": {"neel_temperature_K": 119, "mean_field_temperature_K": 162, "curie_weiss_temperature_K": 86, "model_keeps_the_order": true, "magnon_bandwidth_meV": 508, "fastest_magnon_speed_km_per_s": 63, "mean_spins_with_what_they_induce_μB": {"Sc": 0.3}, "chief_couplings": [{"pair": "Sc–Sc", "distance_Å": 3.04, "neighbours": 2, "spins": "parallel", "J_meV": 9.9}, {"pair": "Sc–Sc", "distance_Å": 3.19, "neighbours": 2, "spins": "parallel", "J_meV": 4.9}, {"pair": "Sc–Sc", "distance_Å": 3.47, "neighbours": 1, "spins": "opposed", "J_meV": -0.36}, {"pair": "Sc–Sc", "distance_Å": 4.41, "neighbours": 4, "spins": "parallel", "J_meV": -1.0}, {"pair": "Sc–Sc", "distance_Å": 4.62, "neighbours": 2, "spins": "opposed", "J_meV": -1.9}, {"pair": "Sc–Sc", "distance_Å": 4.99, "neighbours": 4, "spins": "opposed", "J_meV": -1.2}, {"pair": "Sc–Sc", "distance_Å": 5.85, "neighbours": 8, "spins": "opposed", "J_meV": -0.8}, {"pair": "Sc–Sc", "distance_Å": 6.09, "neighbours": 2, "spins": "parallel", "J_meV": 1.9}]}, "structure": {"cell": {"a": 6.327, "b": 7.729, "c": 3.044}, "sites": [["Sc", "4i", 0, 0.2246, 0], ["Ga", "4h", 0.2892, 0, 0.5]], "relaxed_in": "r²SCAN", "starting_structure": "a calculated one from the Alexandria database"}, "ground_state": {"method": "r²SCAN", "program": "dft", "energy_above_hull_meV_per_atom": 36, "magnetic_order": "antiferromagnetic"}, "notes_on_the_results": {"notes": ["No d or f shell in it has a moment of over 0.25 μB, so the model takes the atoms with the largest moments for its spins. Such moments needn't act as rigid spins, so its temperatures may be far off.", "In this calculation it is a metal.", "All of one atom's couplings add up to: Sc +42.0 meV. In such a sum each counts as positive where it favours this order. The model fades them out between 12 and 24 Å, and each sum is of the faded ones, though the chief couplings are given whole. In the model, parallel spins lie 9.9 meV per spin above this order, with the structure held.", "In the model this order is stable against every small turn, so no spiral, canting or other order lies lower.", "Moments this small change their size as they turn, which the model leaves out, so the temperatures may be wrong by a factor of two or more.", "The magnons are from linear spin-wave theory without anisotropy. The long waves' speed in the slowest direction couldn't be settled. The higher magnons would be broadened by the electrons' spin flips. The model holds these small moments at a fixed size, so its magnons may be far off.", "The response is on a k-mesh of 800 points, with a smearing of 0.1 eV.", "A metal's distant couplings converge slowly. In our test on 142 metals of up to 16 atoms, by the force theorem, a k-mesh 1.5 times as fine, with the couplings faded out by 36 Å, changed the mean-field temperature by a median 1%. It changed those stiffnesses and magnon speeds that we would give as values by a median 3%, and one in ten by over 14%, and it reversed the order's stability against small turns in 9 of the metals.", "The remaining notes are on the crystal's structure and ground state.", "The crystal lies 36 meV per atom above another structure of this formula, a measured one (COD 2310243) in space group Cmcm.", "DFT often gives a metal weak moments that the real one lacks, so this one's may not be real."]}, "run_times": {"this_property": ["r²SCAN single point (8 atoms, 108 k-points, spin-polarised, light settings): 13 s on 4 vCPUs (Intel Xeon).", "r²SCAN single point with exchange couplings (8 atoms, 800 k-points, spin-polarised): 27 min on 16 vCPUs (Intel Xeon).", "UppASD, classical Heisenberg Monte Carlo temperature scan with the model's ground state and spin waves (4 spins and 3,112 couplings per cell, supercells of some thousands of spins): 7.3 min on 4 vCPUs (AMD EPYC).", "Together these used 7.7 vCPU-hours."]}}